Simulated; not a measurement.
{"formula": "Fr3Am(PO4)2", "space_group": "P-3m1", "property": "magnetic ground state among collinear orders", "method": {"name": "r²SCAN", "program": "dft", "known_error": "On compounds of Ce, Yb and the actinides in our tests, it told rightly whether a magnet has a net moment or is an antiferromagnet in 29 of 41, and gave moments to 30 of 43 that have no magnetic order."}, "notes": ["The moments are spins alone, and a site's is that within a sphere whose radius is about 0.4 of its atom's shortest bond.", "The values with spin–orbit coupling rest on a further run, with no atom moved and the spins started along c. All the others leave it out.", "Nearly all the compounds of Am and Fr from which the hull is built are copies of like elements' compounds, so a missing competing phase is likelier than usual.", "A partly filled 5f shell has several states in r²SCAN, and a calculation can end in one that is up to 0.1 eV per atom above the lowest, with another gap and another ranking of the magnetic orders. In our tests against measurement, r²SCAN bound trivalent americium too weakly, by about 0.8 eV for each Am atom, and tetravalent by 0.4. So it can make americium divalent where it really isn't.", "The moments on americium are the spins alone, without the orbital moment. In trivalent americium, the usual kind, the orbital moment cancels the spin, so americium may really have no moment.", "r²SCAN puts the filled 5f levels of americium too high and the empty ones too low, so the real gap may be much wider than r²SCAN's, as it was by 1.5 to 2 eV in our tests of three dioxides.", "With spin–orbit coupling a gap in r²SCAN is usually too narrow, so it needn't be nearer the real one than the gap without.", "The nearest spins form triangles, whose three spins can't all be opposed. So a non-collinear order, which this search leaves out, may be lower."], "caution": "Some of these results are doubtful; see the notes after them.", "values": {"magnetic_order": "antiferromagnetic", "kind_of_order_is_decided_in_this_method": false, "net_moment_μB_per_formula_unit": 0.0, "site_moments_μB": {"Am": [5.46, -5.46]}, "with_spin_orbit": {"sizes_of_spin_moments_μB": {"Am": 5.27}}, "without_it_on_the_same_k_points": {"sizes_of_spin_moments_μB": {"Am": 5.46}}, "list_of_orders": [{"order": "the ground state's order (spins opposed in 2/3 of the Am–Am pairs at 5.97 Å and all at 8.66 Å)", "energy_meV_per_magnetic_atom": -0.5}, {"order": "spins opposed in 2/3 of the Am–Am pairs at 5.97 Å and none at 8.66 Å", "energy_meV_per_magnetic_atom": -0.4}, {"order": "spins opposed in none of the Am–Am pairs at 5.97 Å and all at 8.66 Å", "energy_meV_per_magnetic_atom": -0.1}, {"order": "parallel spins", "energy_meV_per_magnetic_atom": 0}]}, "structure": {"cell": {"a": 5.966, "c": 8.664}, "sites": [["Fr", "1a", 0, 0, 0], ["Fr", "2d", "1/3", "2/3", 0.2344], ["Am", "1b", 0, 0, 0.5], ["P", "2d", "1/3", "2/3", 0.708], ["O", "2d", "1/3", "2/3", 0.884], ["O", "6i", 0.1916, 0.8084, 0.6475]], "relaxed_in": "r²SCAN", "starting_structure": "a guess, made by putting other elements into another crystal's structure, with its cell estimated from like compounds, by learned potentials and a fit to DFT's volumes"}, "ground_state": {"method": "r²SCAN", "program": "dft", "energy_above_hull_meV_per_atom": 0}, "notes_on_the_results": {"notes": ["By their coarse meshes of k-points, the list's energies can be several meV off.", "The lowest orders that were compared lie within 1 meV per magnetic atom of each other, so in this method the crystal would order only below about 10 K, if at all, unless other pairs of spins couple more strongly.", "The magnetic order is undecided, since the lowest states are too close to rank with confidence. One of them has a net moment of 6.0 μB per formula unit, and the values are for another. Spins are opposed in 2/3 of the Am–Am pairs at 5.97 Å. The spins form alternating (011) layers, 4.4 Å apart.", "This is the lowest state found from four collinear starts. The list's distances and energies, per Am, are from rougher runs with fewer k-points, on the structure relaxed from parallel spins. With the full k-points, and relaxed only where that promised a gain, this state lies 0.4 meV per Am below parallel spins. Relaxing this order promised next to no gain, so its structure is the one to which the parallel start relaxed. The gap depends on the order: in r²SCAN and on the same k-points, another state, with a net moment of 6.0 μB per formula unit, has a gap that is 0.08 eV narrower.", "The ground state's band edges weren't searched for again with spin–orbit coupling, so its gap with that may be too wide."]}}